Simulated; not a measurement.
{"formula": "La2Cu2Sn3", "space_group": "Cmcm", "property": "electric field gradients and quadrupole couplings", "method": {"name": "r²SCAN", "program": "dft", "known_error": "In our tests on 74 crystals, 83 quadrupole couplings of various elements lay typically 10% from the measured ones, and within 25% four times in five, though small ones can be far off."}, "notes": ["The gradients are for atoms at rest. Vzz is the tensor's principal value of largest size. A coupling is the size of eQVzz/h, for the isotope's tabulated quadrupole moment Q (Stone, IAEA, INDC(NDS)-0833, 2021). A site's number counts its element's sites in the structure's order.", "Spin–orbit coupling is left out, which can move the gradients at and beside Sn. In our tests it moved some heavy elements' by next to nothing, and Bi's in Bi₂Se₃ by over half."], "caution": "Some of these results are doubtful; see the notes after them.", "structure": {"cell": {"a": 4.737, "b": 19.938, "c": 7.212}, "sites": [["La", "4c", 0, 0.0468, 0.25], ["La", "4c", 0, 0.8362, 0.25], ["Cu", "8f", 0, 0.3061, 0.5705], ["Sn", "4c", 0, 0.2205, 0.25], ["Sn", "8f", 0, 0.4305, 0.0534]], "relaxed_in": "r²SCAN", "starting_structure": "a calculated one from the Alexandria database"}, "values": {"sites": {"La1": {"Vzz_1e21_V_per_m2": -7.06, "asymmetry": 0.35, "isotope": "139La", "quadrupole_coupling_size_MHz": 35.2, "highest_NQR_line_MHz": 7.44}, "La2": {"Vzz_1e21_V_per_m2": 4.97, "asymmetry": 0.7, "isotope": "139La", "quadrupole_coupling_size_MHz": 24.7, "highest_NQR_line_MHz": 5.03}, "Cu": {"Vzz_1e21_V_per_m2": -1.73, "asymmetry": 0.4, "Vzz_axis": "towards a neighbouring Cu", "isotope": "63Cu", "quadrupole_coupling_size_MHz": 9.19, "highest_NQR_line_MHz": 4.72}, "Sn1": {"Vzz_1e21_V_per_m2": 8.09, "asymmetry": 0.46}, "Sn2": {"Vzz_1e21_V_per_m2": -15.4, "asymmetry": 0.4}}}, "ground_state": {"method": "r²SCAN", "program": "dft", "energy_above_hull_meV_per_atom": 28, "magnetic_order": "none"}, "notes_on_the_results": {"notes": ["By Löwdin's projections, Cu's d orbitals hold 9.76 electrons, and dxy + dx²−y² − (dxz + dyz)/2 − dz² is 0.00, with z along the axis of Vzz. These counts move charge from anions to cations, so they compare only between sites with like neighbours, and to about 0.03 electron. A positive imbalance makes Vzz more positive, but uneven p orbitals, which aren't counted, often outweigh it.", "At La1, La2, Sn1 and Sn2, a coarser mesh of k-points may change the gradient by up to a quarter, or by 0.04 × 10²¹ V/m² where it is small."]}, "run_times": {"this_property": ["r²SCAN single point with electric field gradients, 2 runs (14 atoms): 9 s (288 k-points) and 30 s (756 k-points) on 16 vCPUs (AMD EPYC).", "r²SCAN single point (14 atoms, 288 k-points): 25 s on 16 vCPUs (AMD EPYC).", "Together these used 17 vCPU-minutes."]}}